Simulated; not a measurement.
{"formula": "Ca3Pd7Au2", "space_group": "R-3m", "property": "orbital make-up of the electronic states", "method": {"name": "r²SCAN, with Löwdin's projections of the states", "program": "our DFT code", "known_error": "In our tests on 61 crystals, our DFT code and VASP agreed within 0.05 eV on a centre and 1 point on a share nine times in ten, but another choice of orbitals often changes a share by 10 to 60% of itself, and typically moves a centre by 0.1 eV, or by 0.3 for an early metal's d and 0.7 for a metal's p."}, "notes": ["Our DFT code projects the states on free atoms' orbitals, made orthogonal by Löwdin's method, and our own script averages over energy, so counts and shares are approximate.", "A shell's centre is the mean energy of the middle 80% of its filled states, over all its element's atoms, and its marks are the means around their 10% and 90% points. Its count includes its share of the bonds, so a formally empty shell has one too.", "Energies are from the Fermi level, and states are counted down to −12 eV. A shell may have gaps between its marks, so its centre is a mean and needn't be a level. Weight in a distant band can pull a mark far out, and the centre too.", "Densities of states are of both spins, and are converged to about 5%, except beside narrow peaks and in dips. Those at the Fermi level are averaged over about 0.1 eV, so beside a steep edge they take in its tail.", "The rest of the states lies in shells that aren't named, such as most elements' outer s, or in no orbital, as between the atoms. Most metals' empty p shells aren't projected on, so their neighbours' counts and shares take in part of that weight.", "The empty d shell of Ca is projected on for the shares, and not for the counts.", "The d shell of Ca is wide enough to take in part of the neighbours' states, so its weight at the Fermi level can be too high.", "These states are calculated without spin–orbit coupling, which would split Au 5d."], "values": {"filled_shells": {"Pd 4d": {"electrons_per_atom": 9.5, "centre_eV": -2.56, "lower_mark_eV": -4.4, "upper_mark_eV": -1.0}, "Au 5d": {"electrons_per_atom": 9.8, "centre_eV": -4.36, "lower_mark_eV": -5.4, "upper_mark_eV": -2.2}}, "states_at_the_fermi_level_per_eV_per_atom": 0.46, "mean_states_per_eV_per_atom_in_ranges_from_the_fermi_level": {"−1.5 to 0 eV": 0.99, "−0.3 to 0 eV": 0.6, "0 to 0.3 eV": 0.36, "0 to 1.5 eV": 0.34}, "shares_at_the_fermi_level_percent": {"Pd 4d": 66, "Ca 3d": 6, "Au 5d": 3, "the rest": 24}, "states_at_the_fermi_level_per_eV_per_atom_of_its_element": {"Ca 3d": 0.11, "Pd 4d": 0.52, "Au 5d": 0.086}}, "structure": {"cell": {"a": 5.407, "c": 26.756}, "sites": [["Ca", "3a", 0, 0, 0], ["Ca", "6c", 0, 0, 0.1402], ["Pd", "3b", 0, 0, 0.5], ["Pd", "18h", 0.1656, 0.8344, 0.248], ["Au", "6c", 0, 0, 0.3331]], "relaxed_in": "r²SCAN", "starting_structure": "a calculated one from the Alexandria database"}, "ground_state": {"method": "r²SCAN", "program": "our DFT code", "energy_above_hull_meV_per_atom": 0, "magnetic_order": "none"}, "notes_on_the_results": {"notes": ["Within 1.5 eV of the Fermi level the density of states, per eV and atom and averaged over about 0.1 eV, is highest (2.37) at the lower end of that range. Within 1.5 eV of the Fermi level it is lowest (0.24) at +0.70 eV."]}, "run_times": {"this_property": ["Our DFT code, r²SCAN single point with density of states, 2 runs (12 atoms, 8×8×8 k-mesh, 14×14×14 k-mesh for the density of states): 42 to 43 s each on 16 vCPUs (AMD EPYC).", "Of these, the runs added for the analysis of the shells (methods run: r²SCAN) used 11 vCPU-minutes.", "Of these, the runs added for the analysis of the Fermi level (methods run: r²SCAN) used 11 vCPU-minutes.", "A calculation may also rest on runs that weren't added for it."]}}